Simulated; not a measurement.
{"formula": "Bi2S3", "space_group": "R-3c", "property": "electronic permittivity and Born charges", "method": {"name": "HSE06 perturbation theory, with the ions held, on the structure from r²SCAN+rVV10", "program": "dft", "known_error": "In our tests of HSE06 on 19 crystals without moments, the electronic permittivity was typically 2% from the measured one, and at worst 35% too low."}, "notes": ["The indices and the reflectance, at normal incidence, hold well below the gap and above the vibrations, and the polarisability is by Clausius and Mossotti's relation. A single permittivity is a mean over directions, and the single index and the reflectance follow from the mean electronic permittivity. The principal indices are listed lowest first, and the birefringence is their spread.", "Tensors have x along a and y in the plane of a and b, and a Born tensor is that of the atom at its site's listed position, with a row for each direction of the field.", "The structure's stability wasn't tested in HSE06.", "The values leave out spin–orbit coupling.", "The remaining notes are on the crystal's structure and ground state.", "Without spin–orbit coupling, the gap in r²SCAN+rVV10 of a compound of Pb, Bi or Po can be far wider than the real one, as it is in PbTe and Bi₂Te₃.", "With spin–orbit coupling a gap in r²SCAN+rVV10 is usually too narrow, so it needn't be nearer the real one than the gap without."], "caution": "Some of these results are doubtful; see the notes after them.", "values": {"electronic_permittivity": 11.4, "refractive_index": 3.37, "principal_refractive_indices": [3.351, 3.38, 3.38], "birefringence": 0.03, "reflectance_below_the_gap": 0.294, "electronic_polarisability_Å3_per_formula_unit": 25.3, "electronic_permittivity_tensor": [[11.4, 0, 0], [0, 11.4, 0], [0, 0, 11.2]], "born_charges_e": [{"site": "Bi", "mean": 5.79, "tensor": [[5.77, 1.24, 0], [-1.24, 5.77, 0], [0, 0, 5.82]]}, {"site": "S", "mean": -3.86, "tensor": [[-4.92, 0, 0], [0, -2.78, 1.89], [0, 2.14, -3.88]]}]}, "measured": ["Measured on Bi2S3 (orthorhombic, Pnma): electronic permittivity 10.9."], "structure": {"cell": {"a": 7.13, "c": 18.655}, "sites": [["Bi", "12c", 0, 0, 0.1493], ["S", "18e", 0.2929, 0, 0.25]], "relaxed_in": "r²SCAN+rVV10", "starting_structure": "a calculated one from the Open Quantum Materials Database"}, "ground_state": {"method": "r²SCAN+rVV10", "program": "dft", "energy_above_hull_meV_per_atom": 62, "magnetic_order": "none"}, "notes_on_the_results": {"notes": ["Those differ slightly, which adds to the error of any difference between the runs, and can by itself fail a check.", "The field's first k-mesh was too coarse, so HSE06's response is from a finer one.", "Where the gap without exact exchange is narrow or closed, as it is here, HSE06's electronic permittivity can be far off. In our test on PbS, as HSE06 relaxed it, it was 24% too low.", "The remaining notes are on the crystal's structure and ground state.", "The crystal lies 62 meV per atom above another structure of this formula, a measured one (COD 9003474) in space group Pnma."]}, "run_times": {"this_property": ["HSE06 single point (10 atoms, 16 k-points): 11 s on 16 vCPUs (Intel Xeon).", "HSE06 DFPT permittivity and Born charges with their ground state (10 atoms, 16 k-points): 3.6 min on 16 vCPUs (Intel Xeon).", "r²SCAN DFPT permittivity and Born charges with their ground state (10 atoms, 16 k-points): 77 s on 4 vCPUs (Intel Xeon).", "r²SCAN DFPT permittivity and Born charges with their ground state (10 atoms, 4×4×4 k-mesh, 6×6×6 k-mesh for the density and further k-points of its own for the field's response): 25 s on 16 vCPUs (Intel Xeon).", "HSE06 DFPT permittivity and Born charges with their ground state (10 atoms, 4×4×4 k-mesh, further k-points of its own for the field's response): 3.0 min on 32 vCPUs (Intel Xeon).", "Together these used 2.8 vCPU-hours."]}}